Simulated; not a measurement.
{"formula": "YSc3C2S2", "space_group": "P3m1", "property": "effective masses", "method": {"name": "r²SCAN without spin–orbit coupling or phonons, as the bare bands' conductivity masses, averaged over each edge's carriers at 300 K", "program": "The DFT code and BoltzTraP2 26.3.1", "known_error": "Our tests don't cover masses that fail their checks, or that are from a gap under 0.1 eV."}, "notes": ["Carrier masses, by BoltzTraP2 on the DFT code's bands in r²SCAN without spin–orbit coupling, whose gap is 0.10 eV. They are averaged over the carriers in all of a band edge's valleys at 300 K, with one relaxation time. The figures in these notes are only a guide, and aren't given as values."], "caution": "Some of these results are doubtful; see the notes after them.", "structure": {"cell": {"a": 3.516, "c": 12.175}, "sites": [["Y", "1a", 0, 0, 0], ["Sc", "1a", 0, 0, 0.302], ["Sc", "1b", "1/3", "2/3", 0.5008], ["Sc", "1b", "1/3", "2/3", 0.7876], ["C", "1c", "2/3", "1/3", 0.4017], ["C", "1c", "2/3", "1/3", 0.8878], ["S", "1a", 0, 0, 0.6445], ["S", "1b", "1/3", "2/3", 0.1596]], "relaxed_in": "r²SCAN", "starting_structure": "a calculated one from the Open Quantum Materials Database"}, "values": {"electron_mass_mₑ": null, "hole_mass_mₑ": null}, "ground_state": {"method": "r²SCAN", "program": "dft", "energy_above_hull_meV_per_atom": 40, "magnetic_order": "none"}, "notes_on_the_results": {"notes": ["Electrons, whose edge lies at M: 0.25 mₑ in the ab plane and 0.81 along c, with a harmonic mean of 0.32. Their density-of-states mass, with all bands and valleys, is 1.00 mₑ. At the edge's own wavevector, the next band lies 0.70 eV higher. Among the states within 0.1 eV of the edge, that vertical distance falls to about 0.49 eV.", "Holes, whose edge lies at Γ: 0.43 mₑ in the ab plane and 0.39 along c, with a harmonic mean of 0.42. Their density-of-states mass, with all bands and valleys, is 0.63 mₑ. Two bands meet at the edge, to within 5 meV.", "With a gap under 0.1 eV the masses are unsure, since a slight error in the levels could close it, or change a light mass greatly.", "The remaining notes are on the crystal's structure and ground state.", "In r²SCAN, a gap as narrow as this crystal's is often half the real one, or less."]}, "run_times": {"this_property": ["r²SCAN single point with band energies, 2 runs (8 atoms, 450 k-points): 20 s (bands at 69 k-points) and 24 s (bands at 146 k-points) on 4 vCPUs (AMD EPYC).", "r²SCAN single point with band energies, 3 runs (8 atoms, 450 k-points): from 8 s to 13 s (both of those: bands at 320 k-points) on 16 vCPUs (AMD EPYC), summing to 33 s.", "BoltzTraP2, band interpolation and Boltzmann transport (8 atoms, 5 bands, 425 irreducible k-points): 8 s on 4 vCPUs (Intel Xeon).", "Together these used 12 vCPU-minutes."]}}